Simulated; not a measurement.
{"formula": "Hf3Ni3PdAs4", "space_group": "Pm", "property": "Bader charges", "method": {"name": "r²SCAN, with Bader's analysis of the density", "program": "our DFT code", "known_error": "In our tests on over 100 crystals, our DFT code's and VASP's mean charges of an element differed by 0.01 e in the median, and by about 0.3 e at most, in perchlorates, where our DFT code's match a calculation with all the electrons."}, "notes": ["Sites are numbered by element in the order of the structure's list, and are given only where an element's atoms differ by 0.05 e or more.", "A Bader charge is not an oxidation state: in a salt it's usually smaller, and in an alloy it also counts how the atoms share the space.", "Our own script averages the atoms' charges, and gives any maximum of the density on a bond between two like atoms of a non-metal or metalloid to those atoms.", "Electrons between the atoms, as in an electride, count as an atom's unless the density has a maximum there.", "The values leave out spin–orbit coupling."], "values": {"mean_charges_e": {"Hf": 1.69, "Ni": -0.2, "Pd": -0.61, "As": -0.96}, "charges_of_unlike_sites_e": {"Hf1": 1.69, "Hf2": 1.65, "Hf3": 1.72, "Ni1": -0.24, "Ni2": -0.11, "Ni3": -0.26, "As1": -0.82, "As2": -0.85, "As3": -0.94, "As4": -1.23}, "mean_basin_volumes_Å3": {"Hf": 13.5, "Ni": 12.9, "Pd": 17.8, "As": 20.5}}, "structure": {"cell": {"a": 6.454, "b": 3.825, "c": 7.255, "beta": 90.97}, "sites": [["Hf", "1a", 0, 0, 0], ["Hf", "1a", 0.4913, 0, 0.8586], ["Hf", "1b", 0.5542, 0.5, 0.4787], ["Ni", "1a", 0.412, 0, 0.2266], ["Ni", "1a", 0.8747, 0, 0.6189], ["Ni", "1b", 0.6592, 0.5, 0.1121], ["Pd", "1b", 0.1731, 0.5, 0.7306], ["As", "1a", 0.2603, 0, 0.5239], ["As", "1a", 0.7894, 0, 0.3003], ["As", "1b", 0.281, 0.5, 0.0791], ["As", "1b", 0.7803, 0.5, 0.7993]], "relaxed_in": "r²SCAN", "starting_structure": "a calculated one from the Open Quantum Materials Database"}, "ground_state": {"method": "r²SCAN", "program": "our DFT code", "energy_above_hull_meV_per_atom": 20, "magnetic_order": "none"}, "run_times": {"this_property": ["Our DFT code, r²SCAN single point with Bader charges (11 atoms, 500 k-points): 62 s on 16 vCPUs (Intel Xeon)."]}}